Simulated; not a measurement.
{"formula": "CoO(SO4)", "space_group": "C2/c", "property": "magnetic ordering temperature, exchange couplings and magnons", "method": {"name": "r²SCAN+U (U = 2.3 eV on Co) fit to collinear orders' energies, with a classical Monte Carlo", "program": "The DFT code and UppASD 6.0.2", "known_error": "On oxides and fluorides with a U it was mostly too low, and came within a quarter of the measured ordering temperature for 7 of 9 in our first test but only 1 of 11 in a second, where it gave 0.1 to 2 times the measured one, and it was far too high for a ferromagnetic iodide."}, "notes": ["The couplings are from the energies of collinear orders, with the relaxed crystal held. 20 runs were made, in cells of up to 28 atoms. The k-meshes have 120 to 245 points.", "The Curie–Weiss temperature is much rougher than an ordering temperature, and can have the wrong sign where couplings compete.", "A coupling's neighbours are the number of such pairs that an atom of its first site has, on average.", "With the same couplings, quantum spins S would have mean-field and Curie–Weiss temperatures (S + 1)/S times as large as these classical ones.", "With a U the couplings and magnons may still be too strong. Classical spins order too low, which can hide that in the temperature.", "The remaining notes are on the crystal's structure and ground state.", "In our tests on oxides, the gap in r²SCAN with a U missed measured ones by 0.5 eV on average, and was about as often too wide as too narrow.", "r²SCAN+U can choose the wrong magnetic order, or give one to a crystal that really has none."], "caution": "Some of these results are doubtful; see the notes after them.", "structure": {"cell": {"a": 6.743, "b": 7.872, "c": 6.551, "beta": 113.26}, "sites": [["Co", "4a", 0, 0, 0], ["S", "4e", 0, 0.3285, 0.25], ["O", "4e", 0, 0.921, 0.25], ["O", "8f", 0.1042, 0.2172, 0.1339], ["O", "8f", 0.1704, 0.432, 0.4088]], "relaxed_in": "r²SCAN+U (U = 2.3 eV on Co)", "starting_structure": "a calculated one from the Alexandria database"}, "values": {"neel_temperature_K": null, "mean_field_temperature_K": 145, "curie_weiss_temperature_K": -76, "model_keeps_the_order": true, "magnon_bandwidth_meV": 33, "fastest_magnon_speed_km_per_s": 15, "mean_spins_with_what_they_induce_μB": {"Co": 2.8}, "chief_couplings": [{"pair": "Co–Co", "distance_Å": 3.28, "neighbours": 2, "spins": "opposed", "J_meV": -14.3}, {"pair": "Co–Co", "distance_Å": 6.55, "neighbours": 2, "spins": "parallel", "J_meV": 4.4}]}, "ground_state": {"method": "r²SCAN+U", "program": "dft", "energy_above_hull_meV_per_atom": 207, "magnetic_order": "antiferromagnetic"}, "notes_on_the_results": {"notes": ["They are fitted to E = −Σ J e·e over pairs of unit vectors, so a positive J favours parallel spins. There are 7 couplings, out to 6.7 Å, which take in those of longer bonds. Of the couplings, 5 are too small to tell from none, and taken as none. The fit misses the energies by 1.9 meV per spin, where those energies span 32 meV per spin. So large a misfit could hide weak couplings that matter, so the results are rough. In this method it is a metal, whose couplings can reach much further than these cells show, so the fit is rougher than an insulator's.", "All of one atom's couplings add up to: Co +37.4 meV. In such a sum each counts as positive where it favours this order. In the model, parallel spins lie 29 meV per spin above this order, with the structure held.", "In the model this order is stable against every small turn, so no spiral, canting or other order lies lower.", "In a classical Monte Carlo (UppASD) it orders at 5.3 K, against 145 K in mean field. Its couplings of over a twentieth of the strongest join the spins only into chains. The Monte Carlo's figure then rests on what little holds the order together, and on the shape of the sample that was simulated, so it isn't given as a value. Whether and where the real crystal orders would also depend on quantum fluctuations and on the anisotropy, which is left out.", "The magnons are from linear spin-wave theory without anisotropy. The long waves' speed in the slowest direction couldn't be settled. The higher magnons would be broadened by the electrons' spin flips.", "The remaining notes are on the crystal's structure and ground state.", "Against the structure on which the magnetic orders were first compared, the lowest one's relaxation strains the crystal by up to 1.1%."]}, "run_times": {"this_property": ["r²SCAN+U single point, 20 runs (spin-polarised): from 16 s (28 atoms, 120 k-points) to 59 s (28 atoms, 140 k-points) on 16 vCPUs (AMD EPYC), summing to 12 min.", "UppASD, classical Heisenberg Monte Carlo temperature scan with the model's ground state and spin waves (4 spins and 8 couplings per cell, supercells of some thousands of spins): 14 s on 16 vCPUs (Intel Xeon).", "Together these used 3.2 vCPU-hours."]}}